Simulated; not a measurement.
{"formula": "CsVOF4", "space_group": "Pnma", "property": "phonon spectrum", "method": {"name": "harmonic phonons by finite displacements in r²SCAN", "program": "Our DFT code for the forces and phonopy 4.13 for the interpolation, with our own scripts for the force constants and sums", "known_error": "In our tests of r²SCAN, 11 of 136 crystals with a measured structure had an imaginary mode, and in 7 crystals whose lowest mode was at 20i to 73i cm⁻¹, VASP's lay within 9 cm⁻¹ of it."}, "notes": ["The force constants are from frozen waves at 8 distinct wavevectors, on a superlattice that is at least 11 Å across.", "The LO–TO splitting is from Born charges and ε∞ found by perturbation theory in our DFT code with r²SCAN.", "The optical frequencies at Γ are without the shift of the longitudinal modes.", "The zone's boundary is listed only where a wave doubles the cell.", "The dispersion's lines are in the reciprocal axes of the conventional cell, and run from Γ up to the wave that doubles the primitive cell. A point with * is interpolated, which is least sure for the lowest branches, and can make a real mode imaginary. At ζ = 0 the longitudinal modes have their shift for that direction.", "A negative frequency is an imaginary one.", "Wavevectors q are in the reciprocal axes of the conventional cell.", "The remaining notes are on the crystal's structure and ground state.", "In a chromate or an alkali metal's vanadate, the gap in r²SCAN can be too wide, as four were by 15 to 23% in our tests."], "caution": "Some of these results are doubtful; see the notes after them.", "values": {"has_imaginary_modes": true, "most_imaginary_frequency_cm-1": -32, "most_imaginary_at": "q = (1/2, 0, 1/2)", "highest_frequency_cm-1": 1086, "optical_frequencies_at_gamma_cm-1": [-26, -24, -9, -7, 21, 31, 31, 40, 48, 50, 51, 52, 56, 58, 62, 63, 67, 67, 70, 70, 79, 80, 83, 89, 91, 103, 105, 118, 120, 149, 149, 149, 152, 179, 180, 182, 186, 227, 227, 259, 259, 263, 264, 266, 266, 270, 271, 319, 323, 326, 327, 328, 330, 348, 348, 349, 349, 350, 350, 351, 354, 504, 508, 510, 511, 615, 616, 617, 624, 625, 627, 631, 641, 643, 645, 657, 674, 1051, 1057, 1058, 1064], "highest_longitudinal_frequency_at_gamma_cm-1": 1086, "frequencies_at_zone_boundary_cm-1": {"q = (1/2, 0, 1/2)": [-32, -32, -30, -30, 41, 41, 43, 43, 45, 45, 55, 55, 56, 56, 60, 60, 64, 64, 66, 66, 74, 74, 80, 80, 103, 103, 104, 104, 120, 120, 123, 123, 134, 134, 134, 134, 184, 184, 187, 187, 250, 250, 251, 251, 264, 264, 266, 266, 296, 296, 306, 306, 324, 324, 327, 327, 346, 346, 348, 348, 349, 349, 351, 351, 505, 505, 506, 506, 618, 618, 621, 621, 623, 623, 623, 623, 650, 650, 666, 666, 1059, 1059, 1074, 1074], "q = (1/2, 0, 0)": [-32, -32, -30, -30, 41, 41, 43, 43, 48, 48, 51, 51, 57, 57, 60, 60, 64, 64, 67, 67, 73, 73, 79, 79, 102, 102, 105, 105, 120, 120, 123, 123, 132, 132, 136, 136, 182, 182, 188, 188, 250, 250, 251, 251, 264, 264, 266, 266, 296, 296, 305, 305, 324, 324, 327, 327, 346, 346, 348, 348, 349, 349, 351, 351, 505, 505, 506, 506, 618, 618, 621, 621, 623, 623, 623, 623, 650, 650, 667, 667, 1059, 1059, 1074, 1074], "q = (0, 0, 1/2)": [-25, -25, -8, -8, 13, 13, 20, 20, 34, 34, 36, 36, 50, 50, 52, 52, 58, 58, 67, 67, 71, 71, 80, 80, 82, 82, 94, 94, 104, 104, 119, 119, 149, 149, 153, 153, 180, 180, 185, 185, 227, 227, 259, 259, 263, 263, 266, 266, 271, 271, 324, 324, 327, 327, 329, 329, 348, 348, 350, 350, 350, 350, 353, 353, 505, 505, 512, 512, 616, 616, 620, 620, 626, 626, 641, 641, 648, 648, 685, 685, 1058, 1058, 1064, 1064], "q = (0, 1/2, 1/2)": [-5, -5, 12, 12, 36, 36, 42, 42, 43, 43, 48, 48, 52, 52, 60, 60, 65, 65, 72, 72, 77, 77, 80, 80, 84, 84, 85, 85, 110, 110, 115, 115, 147, 147, 159, 159, 169, 169, 181, 181, 231, 231, 259, 259, 260, 260, 268, 268, 269, 269, 316, 316, 329, 329, 330, 330, 348, 348, 349, 349, 352, 352, 356, 356, 489, 489, 494, 494, 607, 607, 634, 634, 641, 641, 644, 644, 662, 662, 715, 715, 1052, 1052, 1058, 1058], "q = (0, 1/2, 0)": [7, 7, 11, 11, 33, 33, 39, 39, 45, 45, 51, 51, 56, 56, 56, 56, 67, 67, 67, 67, 77, 77, 82, 82, 82, 82, 85, 85, 110, 110, 115, 115, 147, 147, 159, 159, 169, 169, 181, 181, 231, 231, 259, 259, 260, 260, 268, 268, 269, 269, 316, 316, 329, 329, 330, 330, 348, 348, 349, 349, 352, 352, 355, 355, 489, 489, 494, 494, 607, 607, 633, 633, 640, 640, 644, 644, 666, 666, 712, 712, 1052, 1052, 1058, 1058], "q = (1/2, 1/2, 1/2)": [25, 25, 25, 25, 35, 35, 35, 35, 51, 51, 51, 51, 60, 60, 60, 60, 67, 67, 67, 67, 82, 82, 82, 82, 100, 100, 100, 100, 130, 130, 130, 130, 131, 131, 131, 131, 179, 179, 179, 179, 257, 257, 257, 257, 260, 260, 260, 260, 293, 293, 293, 293, 328, 328, 328, 328, 347, 347, 347, 347, 354, 354, 354, 354, 489, 489, 489, 489, 613, 613, 613, 613, 652, 652, 652, 652, 664, 664, 664, 664, 1062, 1062, 1062, 1062], "q = (1/2, 1/2, 0)": [25, 25, 25, 25, 34, 34, 34, 34, 51, 51, 51, 51, 60, 60, 60, 60, 66, 66, 66, 66, 82, 82, 82, 82, 100, 100, 100, 100, 130, 130, 130, 130, 131, 131, 131, 131, 179, 179, 179, 179, 257, 257, 257, 257, 260, 260, 260, 260, 293, 293, 293, 293, 328, 328, 328, 328, 347, 347, 347, 347, 354, 354, 354, 354, 490, 490, 490, 490, 613, 613, 613, 613, 652, 652, 652, 652, 665, 665, 665, 665, 1062, 1062, 1062, 1062]}, "dispersion_cm-1": {"(ζ, 0, 0)": {"ζ = 0": [-26, -24, -9, -7, 0, 0, 0, 21, 31, 31, 40, 48, 50, 51, 52, 56, 59, 63, 63, 67, 67, 70, 71, 79, 80, 89, 91, 94, 103, 105, 118, 134, 149, 149, 149, 152, 179, 179, 182, 186, 227, 227, 259, 262, 264, 265, 265, 270, 271, 281, 319, 323, 327, 327, 328, 330, 348, 348, 349, 349, 350, 350, 351, 354, 504, 510, 510, 511, 615, 616, 617, 624, 625, 627, 631, 641, 643, 645, 674, 697, 1051, 1057, 1058, 1086], "ζ = 1/4*": [-29, -28, -26, -24, 28, 32, 36, 37, 42, 43, 44, 46, 48, 50, 54, 57, 61, 65, 67, 68, 68, 72, 75, 80, 85, 98, 98, 105, 107, 110, 123, 132, 139, 140, 143, 146, 179, 183, 184, 188, 235, 236, 261, 261, 262, 263, 268, 269, 277, 288, 313, 321, 323, 326, 327, 329, 346, 347, 348, 348, 349, 350, 352, 352, 503, 507, 508, 511, 617, 617, 619, 621, 624, 624, 626, 637, 647, 648, 662, 684, 1054, 1060, 1066, 1081], "ζ = 11/24*": [-32, -32, -30, -30, 40, 42, 42, 44, 46, 49, 51, 52, 54, 57, 59, 62, 63, 65, 65, 69, 72, 74, 78, 80, 100, 104, 104, 106, 118, 120, 123, 125, 131, 134, 135, 138, 182, 182, 187, 188, 248, 249, 253, 253, 263, 265, 265, 266, 293, 300, 302, 308, 324, 324, 327, 328, 346, 346, 348, 348, 349, 349, 351, 351, 505, 505, 506, 507, 618, 619, 620, 622, 622, 623, 624, 625, 650, 650, 665, 669, 1059, 1060, 1073, 1075], "ζ = 1/2": [-32, -32, -30, -30, 41, 41, 43, 43, 48, 48, 51, 51, 57, 57, 60, 60, 64, 64, 67, 67, 73, 73, 79, 79, 102, 102, 105, 105, 120, 120, 123, 123, 132, 132, 136, 136, 182, 182, 188, 188, 250, 250, 251, 251, 264, 264, 266, 266, 296, 296, 305, 305, 324, 324, 327, 327, 346, 346, 348, 348, 349, 349, 351, 351, 505, 505, 506, 506, 618, 618, 621, 621, 623, 623, 623, 623, 650, 650, 667, 667, 1059, 1059, 1074, 1074]}, "(0, ζ, 0)": {"ζ = 0": [-26, -24, -9, -7, 0, 0, 0, 21, 31, 31, 40, 48, 51, 52, 56, 59, 62, 63, 67, 67, 70, 71, 79, 79, 83, 85, 89, 91, 103, 106, 118, 120, 149, 149, 149, 152, 179, 179, 182, 186, 227, 227, 259, 259, 263, 264, 266, 268, 270, 271, 319, 323, 327, 327, 328, 330, 348, 348, 349, 350, 350, 351, 351, 354, 504, 508, 510, 511, 615, 616, 617, 623, 627, 631, 641, 643, 645, 657, 674, 715, 1051, 1057, 1058, 1064], "ζ = 1/4*": [-18, -12, -9, 7, 15, 23, 38, 39, 40, 41, 44, 49, 49, 55, 58, 62, 62, 63, 66, 70, 72, 75, 75, 78, 80, 86, 88, 90, 107, 108, 116, 118, 147, 149, 153, 154, 175, 175, 181, 184, 229, 229, 259, 259, 261, 262, 267, 269, 269, 270, 317, 320, 328, 328, 328, 331, 348, 348, 348, 350, 351, 353, 353, 353, 497, 497, 499, 500, 606, 613, 623, 631, 642, 643, 643, 648, 648, 667, 681, 718, 1051, 1055, 1058, 1061], "ζ = 1/2": [7, 7, 11, 11, 33, 33, 39, 39, 45, 45, 51, 51, 56, 56, 56, 56, 67, 67, 67, 67, 77, 77, 82, 82, 82, 82, 85, 85, 110, 110, 115, 115, 147, 147, 159, 159, 169, 169, 181, 181, 231, 231, 259, 259, 260, 260, 268, 268, 269, 269, 316, 316, 329, 329, 330, 330, 348, 348, 349, 349, 352, 352, 355, 355, 489, 489, 494, 494, 607, 607, 633, 633, 640, 640, 644, 644, 666, 666, 712, 712, 1052, 1052, 1058, 1058]}, "(0, 0, ζ)": {"ζ = 0": [-26, -24, -9, -7, 0, 0, 0, 21, 31, 31, 40, 49, 50, 51, 52, 56, 59, 62, 63, 67, 67, 70, 79, 79, 82, 83, 89, 99, 103, 105, 118, 120, 149, 149, 152, 154, 179, 182, 182, 186, 227, 227, 259, 259, 263, 264, 265, 265, 270, 271, 323, 326, 327, 327, 328, 330, 348, 349, 349, 350, 350, 351, 352, 354, 504, 508, 510, 512, 615, 616, 617, 623, 625, 627, 641, 643, 643, 657, 674, 691, 1057, 1058, 1064, 1064], "ζ = 1/4*": [-26, -24, -8, -7, 6, 10, 16, 18, 29, 33, 39, 47, 50, 50, 50, 54, 58, 59, 67, 67, 69, 71, 79, 80, 82, 82, 90, 97, 103, 105, 118, 120, 149, 149, 152, 154, 180, 181, 184, 186, 227, 227, 259, 259, 263, 264, 265, 265, 270, 271, 323, 325, 326, 328, 328, 330, 348, 348, 349, 350, 350, 351, 353, 353, 504, 507, 510, 512, 615, 617, 617, 622, 625, 627, 641, 642, 645, 653, 678, 690, 1057, 1058, 1064, 1064], "ζ = 1/2": [-25, -25, -8, -8, 13, 13, 20, 20, 34, 34, 36, 36, 50, 50, 52, 52, 58, 58, 67, 67, 71, 71, 80, 80, 82, 82, 94, 94, 104, 104, 119, 119, 149, 149, 153, 153, 180, 180, 185, 185, 227, 227, 259, 259, 263, 263, 266, 266, 271, 271, 324, 324, 327, 327, 329, 329, 348, 348, 350, 350, 350, 350, 353, 353, 505, 505, 512, 512, 616, 616, 620, 620, 626, 626, 641, 641, 648, 648, 685, 685, 1058, 1058, 1064, 1064]}}, "density_of_states": {"bin_width_cm-1": 100, "percent_of_modes": [29, 16, 12, 17, 3, 2, 14, 0, 0, 0, 5], "percent_imaginary": 3.4}, "mean_frequency_cm-1": null, "zero_point_energy_meV_per_atom": null, "vibrational_entropy_J_per_K_mol_atoms": null, "isochoric_heat_capacity_J_per_K_mol_atoms": null}, "measured": ["Measured: highest zone-centre phonon 1031 cm⁻¹ (Raman)."], "structure": {"cell": {"a": 5.556, "b": 6.275, "c": 13.956}, "sites": [["Cs", "4c", 0.0087, 0.25, 0.1288], ["V", "4c", 0.5256, 0.25, 0.8564], ["O", "4c", 0.2597, 0.25, 0.5798], ["F", "4c", 0.1565, 0.25, 0.7646], ["F", "4c", 0.2934, 0.25, 0.9455], ["F", "8d", 0.0219, 0.0318, 0.3372]], "relaxed_in": "r²SCAN", "starting_structure": "a measured one from the Crystallography Open Database"}, "ground_state": {"method": "r²SCAN", "program": "our DFT code", "energy_above_hull_meV_per_atom": 0, "magnetic_order": "none"}, "notes_on_the_results": {"notes": ["There are imaginary modes at 5 of the 8 wavevectors that were calculated. The lowest calculated mode is 32i cm⁻¹ at q = (1/2, 0, 1/2). It has 64% of its kinetic energy on F and 30% on Cs. F moves furthest. So the crystal would distort at 0 K, unless zero-point motion prevents it. Heat can make such a structure stable, which harmonic phonons can't show.", "The sums over the modes don't count as values, since they need every mode to be real. With every imaginary mode, which is 3.4% of all, taken as a real one of the same size, the sums over the zone give a mean frequency of 293 cm⁻¹, a zero-point energy of 54.5 meV per atom, and at 298 K an entropy of 31.4 and a heat capacity of 20.3 J/(K·mol of atoms). The lowest gap in the spectrum runs from 159 to 169 cm⁻¹.", "The remaining notes are on the crystal's structure and ground state.", "The crystal's relaxation moved far from the starting structure."]}, "run_times": {"this_property": ["Our DFT code, r²SCAN single point (28 atoms, 32 k-points): 43 s on 4 vCPUs (AMD EPYC).", "Our DFT code, r²SCAN single point, 109 runs: from 7 s (28 atoms, 32 k-points) to 28 s (56 atoms, 16 k-points) on 16 vCPUs, summing to 36 min.", "Our DFT code, r²SCAN DFPT permittivity and Born charges with their ground state (28 atoms, 24 k-points, further k-points of its own for the field's response): 19 s on 16 vCPUs (AMD EPYC).", "phonopy, phonon spectrum and thermal properties from given force constants (28 atoms): 7 s on 4 vCPUs (AMD EPYC).", "phonopy, phonon density of states from given force constants (28 atoms): 4 s on 4 vCPUs (AMD EPYC).", "phonopy, phonon dispersion from given force constants (28 atoms): 2 s on 4 vCPUs (AMD EPYC).", "Together these used 9.6 vCPU-hours."]}}